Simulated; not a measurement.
{"formula": "La2Zr2O5Se2", "space_group": "I4/mmm", "property": "Seebeck coefficient against doping and temperature", "of": {"carriers": "holes"}, "method": {"name": "Boltzmann equation at a constant relaxation time, on HSE06's bands with spin–orbit coupling, as our own script fitted them to its levels and r²SCAN's", "program": "The DFT code and BoltzTraP2 26.3.1", "known_error": "In our only tests with gaps over 1 eV in r²SCAN, on three oxides and TiCoSb, whose gaps reach 2.2 eV, it fell short of all 14 measured coefficients, typically by a third. Our checks add no k-points between the lines that a note describes, so a value can occasionally be off by several times what they show, above all where many bands cross near an edge, as in a supercell."}, "notes": ["Each mass is that of one parabolic band with as many holes and the same conductivity or Seebeck coefficient.", "While one sign of carrier conducts, the coefficient depends on how the relaxation time changes with energy, and not on its length. The second set of values has scattering in proportion to the density of states, which in doped crystals missed measurements by more, nearly always falling short, and sometimes had the wrong sign.", "Doping only moves the Fermi level in the static crystal's bands, which is crude at 10²¹ per cm³. Phonon drag and polarons are left out, and whether the crystal can be so doped or so heated isn't calculated.", "The remaining notes are on the crystal's structure and ground state.", "The gap in r²SCAN is typically 20 to 30% too narrow, by our tests."], "caution": "Some of these results are doubtful; see the notes after them.", "values": {"net_doping_per_cm3": [1e+18, 1e+19, 1e+20, 1e+21], "seebeck_coefficient_microvolt_per_K": {"300 K": [462, 264, 77, 27], "600 K": [527, 329, 139, 54], "900 K": [580, 382, 194, 84]}, "seebeck_coefficient_with_scattering_by_density_of_states_microvolt_per_K": {"300 K": [452, 253, 58, -1], "600 K": [499, 300, 99, -9], "900 K": [532, 334, 135, 0]}, "seebeck_coefficient_by_axis_microvolt_per_K": {"a": {"300 K": [462, 264, 77, 26], "600 K": [526, 329, 139, 53], "900 K": [579, 382, 193, 82]}, "c": {"300 K": [null, null, null, 97], "600 K": [null, null, null, 137], "900 K": [null, null, null, 156]}}, "conductivity_over_relaxation_time_1e18_per_ohm_m_s": {"300 K": [0.051, 0.5, 4.5, 20], "600 K": [0.044, 0.43, 3.9, 19], "900 K": [0.036, 0.36, 3.2, 18]}, "conductivity_over_relaxation_time_by_axis_1e18_per_ohm_m_s": {"a": {"300 K": [0.076, 0.76, 6.7, 29], "600 K": [0.065, 0.65, 5.8, 28], "900 K": [0.054, 0.53, 4.8, 27]}, "c": {"300 K": [null, null, null, 1.1], "600 K": [null, null, null, 1.1], "900 K": [null, null, null, 1.1]}}, "fermi_level_below_the_valence_band_top_eV": {"300 K": [-0.09, -0.02, 0.08, 0.35], "600 K": [-0.22, -0.09, 0.06, 0.34], "900 K": [-0.37, -0.19, 0.01, 0.32]}, "conductivity_mass_in_electron_masses": {"300 K": [0.55, 0.56, 0.63, 1.4], "600 K": [0.65, 0.65, 0.73, 1.5], "900 K": [0.79, 0.79, 0.88, 1.6]}, "seebeck_mass_in_electron_masses": {"300 K": [0.78, 0.76, 0.58, 0.91], "600 K": [0.65, 0.64, 0.59, 0.92], "900 K": [0.65, 0.65, 0.65, 0.98]}, "highest_power_factor_over_relaxation_time_1e10_W_per_m_K2_s": {"300 K": 4.3, "600 K": 7.8, "900 K": 13}, "doping_at_that_power_factor_per_cm3": {"300 K": 3e+19, "600 K": 7e+19, "900 K": 1e+21}, "seebeck_coefficient_at_that_power_factor_microvolt_per_K": {"300 K": 172, "600 K": 172, "900 K": 84}, "with_a_coefficient_of_at_least_100_microvolt_per_K": {"highest_power_factor_over_relaxation_time_1e10_W_per_m_K2_s": {"900 K": 13}, "doping_at_that_power_factor_per_cm3": {"900 K": 2e+20}, "seebeck_coefficient_at_that_power_factor_microvolt_per_K": {"900 K": 154}}, "gap_of_these_bands_eV": 2.59}, "structure": {"cell": {"a": 4.078, "c": 24.887}, "sites": [["La", "4e", 0, 0, 0.3352], ["Zr", "4e", 0, 0, 0.0783], ["O", "2a", 0, 0, 0], ["O", "8g", 0, 0.5, 0.0995], ["Se", "4e", 0, 0, 0.2041]], "relaxed_in": "r²SCAN", "starting_structure": "a calculated one from the Alexandria database"}, "ground_state": {"method": "r²SCAN", "program": "dft", "energy_above_hull_meV_per_atom": 15, "magnetic_order": "none"}, "notes_on_the_results": {"notes": ["The bands are r²SCAN's, corrected by a fit to HSE06's own levels at 36 k-points. Near the edges the fit misses a point that is left out of it by about 8 meV, on average.", "The bands have a gap of 2.59 eV, against a gap of 2.10 eV in r²SCAN with spin–orbit coupling. HSE06 places f bands only roughly, so these results would be unreliable if the narrow f bands of La lay near a band edge, which this calculation doesn't tell.", "The sums count the calculated bands' states within 1.2 eV of the band edges, with BoltzTraP2's limit on the Fermi function's argument (fd._FD_XMAX) set to 60. For the second set, our script finds the mean squared velocity at each energy in bins of 0.005 meV, on up to eight randomly shifted k-meshes.", "BoltzTraP2 interpolated the bands from 113 k-points that symmetry leaves distinct, and misses further points near the edges by about 2 meV. The crystal's lattice planes lie up to 12.4 Å apart, so each k-point near a band edge was put on a line of 12 across the zone, at right angles to those planes. As a check, the sums were repeated with lines of half as many, and with a Fourier series that is smoother from one line to the next, each time with other random shifts. That changes the given tables of Seebeck coefficients and conductivities by 3% or less, with a coefficient's size taken as at least 86 μV/K and at most 500. Any that it changes by over 5%, or doesn't give, is null, as is an axis's coefficient wherever its conductivity is. So is any mass or power factor that rests on one, or itself changes by over 10%, or whose best doping isn't settled. The values along an axis are null wherever it conducts under 2% as well as the best, since the fit's errors of a few meV can exceed the bands' own dispersion along it.", "The values without an axis are for grains of all orientations side by side. It can conduct under 5% as well along c as it does at best, so the coefficient there is of little use.", "The highest power factor is sought among the dopings of 10¹⁷ to 10²¹ per cm³ that give the coefficient the carriers' own sign, and leave the Fermi level within 0.5 eV of the gap. At 900 K it is still rising at one of those limits. At 900 K its coefficient is under 100 μV/K in size, so the carriers' own conduction of heat would leave a poor thermoelectric."]}, "run_times": {"this_property": ["r²SCAN+SOC single point with band energies, 3 runs (11 atoms, 49 k-points): from 8 s (bands at 13 k-points) to 21 s (bands at 43 k-points) on 16 vCPUs (Intel Xeon), summing to 42 s.", "r²SCAN+SOC single point with band energies (11 atoms, 49 k-points, bands at 6 k-points): 32 s on 4 vCPUs (Intel Xeon).", "Gaussian-process model of a hybrid's correction to the bands, 3 runs: 1 to 2 s each on 4 vCPUs (AMD EPYC), summing to 5 s.", "HSE06+SOC single point with band energies, 2 runs (11 atoms, 25 k-points, light settings): 1.9 min (bands at 18 k-points) and 3.8 min (bands at 12 k-points) on 16 vCPUs (Intel Xeon).", "r²SCAN+SOC single point with band energies (11 atoms, 49 k-points, bands at 57 k-points): 31 s on 16 vCPUs (Intel Xeon).", "BoltzTraP2, band interpolation and Boltzmann transport, 3 runs (11 atoms, 8 bands): from 6 s (74 irreducible k-points) to 8 s (113 irreducible k-points) on 4 vCPUs (AMD EPYC), summing to 20 s.", "Together these used 1.9 vCPU-hours."]}}